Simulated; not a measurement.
{"formula": "CsPbBr3", "space_group": "Pnma", "property": "relaxed structure and ground state", "method": {"name": "optB88-vdW", "program": "VASP 6.6.1", "in_general": "The crystal is relaxed with density functional theory in VASP, a plane-wave PAW code, using optB88-vdW, a nonlocal van der Waals functional, with spin. DFT starts from a learned potential's guess (PET-MAD or PET-OMat) where that lies near the starting structure, and from the starting structure too where the guess goes far. A few collinear magnetic orders are tried wherever a moment survives, and the relaxation keeps the starting symmetry unless such an order lowers it. All this is at 0 K, for perfectly ordered crystals, without zero-point energy, spin–orbit coupling or a Hubbard U. VASP gives the energies, forces and stresses, and our own optimiser moves the atoms and the cell, with the stress corrected for the finite cutoff.", "caveats": ["Spin–orbit coupling, which is left out, may narrow this gap. In our tests on 186 insulators with lead, pooled over methods from PBE and r²SCAN to hybrids and G₀W₀, it took 0.3 eV off the gap in the median, and up to 1.4."]}, "values": {"volume_Å3_per_atom": 39.66, "density_g_per_cm3": 4.86, "formation_energy_eV_per_atom": -1.368, "band_gap_eV": 2.12, "least_direct_gap_eV": 2.12, "magnetic_order": "none"}, "structure": {"cell": {"a": 8.544, "b": 11.813, "c": 7.859}, "sites": [["Cs", "4c", 0.0797, 0.25, 0.4698], ["Pb", "4a", 0, 0, 0], ["Br", "4c", 0.4945, 0.25, 0.5757], ["Br", "8d", 0.1924, 0.5388, 0.6824]], "relaxed_in": "optB88-vdW", "starting_structure": "a measured one from the Crystallography Open Database", "before_relaxation": {"space_group": "Pnma", "cell": {"a": 8.244, "b": 11.735, "c": 8.198}, "sites": [["Cs", "4c", 0.031, 0.25, 0.493], ["Pb", "4a", 0, 0, 0], ["Br", "4c", 0.4963, 0.25, 0.5455], ["Br", "8d", 0.2065, 0.5239, 0.7061]]}}, "measured": ["Measured at an unlisted temperature: a = 8.244 Å, b = 11.735 Å and c = 8.198 Å (Stoumpos et al., Crystal Growth & Design, 2013; COD 4510745). The relaxed volume is the same. In the measured cell, the relaxed fractional coordinates put every atom within 0.45 Å of its measured place."], "notes_on_the_results": {"notes": ["Relaxed CsPbBr₃: space group Pnma, 20 atoms in the primitive cell, 39.66 Å³ per atom, 4.86 g/cm³", "Neighbours: Cs has 9 Br at 3.61 to 4.35 Å [1 more Br at 5.07 Å]. Pb has 6 Br (2 at 3.01, 2 at 3.02 and 2 at 3.03 Å) [PbBr₆ octahedron, angles 87 to 93°]. Br1 has 2 Pb at 3.01 Å (157° apart) and 3 Cs (2 at 3.64 and 1 at 4.35 Å). Br2 has 2 Pb at 3.02 and 3.03 Å (147° apart) and 3 Cs (1 at 3.61, 1 at 3.89 and 1 at 3.92 Å).", "DFT ends in this structure both from the starting structure and from a learned potential's guess.", "Formation energy: −1.368 eV per atom, from bcc Cs (space group Im-3m), fcc Pb (space group Fm-3m) and solid Br₂ (space group Cmce).", "Magnetism: no moments survive from a start with parallel spins.", "Band gap (optB88-vdW): 2.12 eV, direct, at Γ. Spin–orbit coupling, which is left out, may narrow this gap. In our tests on 186 insulators with lead, pooled over methods from PBE and r²SCAN to hybrids and G₀W₀, it took 0.3 eV off the gap in the median, and up to 1.4."]}, "run_times": {"this_calculation": ["VASP, optB88-vdW single point, 2 runs (20 atoms, 8 k-points, spin-polarised, light settings): 1.9 to 2.0 min each on 32 vCPUs.", "The learned potential PET-OMat, finite-difference Hessian to precondition DFT's relaxation, 3 runs (20 atoms): 9 to 11 s each on 4 vCPUs (AMD EPYC), summing to 30 s.", "VASP, optB88-vdW relaxation, 3 runs (20 atoms): from 5.0 min (24 k-points, 3 steps) to 11 min (8 k-points, 7 steps) on 32 vCPUs, summing to 24 min.", "VASP, optB88-vdW single point with band energies (20 atoms, 18 k-points, bands at 51 k-points): 5.1 min on 32 vCPUs (AMD EPYC).", "Together these used 18 vCPU-hours."]}}